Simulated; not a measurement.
{"formula": "La4NS3Cl3", "space_group": "P6_3mc", "property": "electronic permittivity and Born charges", "method": {"name": "HSE06 perturbation theory, with the ions held, on the structure from r²SCAN", "program": "dft", "known_error": "In our tests of HSE06 on 19 crystals without moments, the electronic permittivity was typically 2% from the measured one, and at worst 35% too low."}, "notes": ["The indices and the reflectance, at normal incidence, hold well below the gap and above the vibrations, and the polarisability is by Clausius and Mossotti's relation. A single permittivity is a mean over directions, and the single index and the reflectance follow from the mean electronic permittivity. The principal indices are listed lowest first, and the birefringence is their spread.", "Tensors have x along a and y in the plane of a and b, and a Born tensor is that of the atom at its site's listed position, with a row for each direction of the field. An element's sites are numbered in the structure's order.", "The structure's stability wasn't tested in HSE06.", "The remaining notes are on the crystal's structure and ground state.", "The gap in r²SCAN is typically 20 to 30% too narrow, by our tests."], "structure": {"cell": {"a": 9.456, "c": 7.032}, "sites": [["La", "2b", "1/3", "2/3", 0], ["La", "6c", 0.2011, 0.7989, 0.4583], ["N", "2b", "1/3", "2/3", 0.3443], ["S", "6c", 0.4685, 0.5315, 0.7392], ["Cl", "6c", 0.1312, 0.8688, 0.0673]], "relaxed_in": "r²SCAN", "starting_structure": "a calculated one from the Materials Project"}, "values": {"electronic_permittivity": 4.95, "refractive_index": 2.23, "principal_refractive_indices": [2.202, 2.202, 2.271], "birefringence": 0.069, "reflectance_below_the_gap": 0.144, "electronic_polarisability_Å3_per_formula_unit": 36.9, "electronic_permittivity_tensor": [[4.85, 0, 0], [0, 4.85, 0], [0, 0, 5.16]], "born_charges_e": [{"site": "La1", "mean": 4.09, "tensor": [[3.43, 0, 0], [0, 3.43, 0], [0, 0, 5.41]]}, {"site": "La2", "mean": 3.97, "tensor": [[3.91, 0.22, -0.23], [0.22, 4.16, 0.13], [-0.18, 0.1, 3.85]]}, {"site": "N", "mean": -3.89, "tensor": [[-3.73, 0, 0], [0, -3.73, 0], [0, 0, -4.21]]}, {"site": "S", "mean": -2.51, "tensor": [[-2.57, 0.44, -0.24], [0.44, -2.07, 0.14], [-0.15, 0.09, -2.89]]}, {"site": "Cl", "mean": -1.53, "tensor": [[-1.34, -0.47, -0.19], [-0.47, -1.88, 0.11], [-0.14, 0.08, -1.36]]}]}, "ground_state": {"method": "r²SCAN", "program": "dft", "energy_above_hull_meV_per_atom": 0, "magnetic_order": "none"}, "run_times": {"this_property": ["HSE06 single point (22 atoms, 2×2×2 k-mesh): 18 s on 16 vCPUs (AMD EPYC).", "HSE06 DFPT permittivity and Born charges with their ground state (22 atoms, 2×2×2 k-mesh, further k-points of its own for the field's response): 83 s on 32 vCPUs (AMD EPYC).", "Together these used 49 vCPU-minutes."]}}